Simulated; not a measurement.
{"formula": "YPd2Si2", "space_group": "I4/mmm", "property": "phonon spectrum", "method": {"name": "harmonic phonons by finite displacements in r²SCAN", "program": "The DFT code for the forces and phonopy 4.13 for the interpolation, with our own scripts for the force constants and sums", "known_error": "In our tests on crystals that r²SCAN makes metals without moments, the entropy at 298 K was typically 2% from the measured one and at worst 13% too low (13 crystals), the highest optical frequency at Γ, without any longitudinal shift, typically 4% and at worst 14% (14), and the zone's boundary wasn't tested."}, "notes": ["The force constants are from frozen waves at 10 distinct wavevectors, on a superlattice that is at least 11 Å across.", "The electrons are smeared by 0.15 eV, which weakens any anomaly that comes from the Fermi surface.", "The sums over the modes are given whether or not the crystal survives to each temperature, and leave out anharmonicity, thermal expansion and the electrons' part.", "The k-points can move a metal's low modes far: in our tests a denser mesh raised one by half in one metal, and made a large imaginary one real in another.", "An instability that the Fermi surface causes between the calculated wavevectors could be missed, as could a weak one to a uniform strain.", "The Debye temperature is that of a Debye spectrum with the same mean frequency, and can lie far from the usual one, which rests on the sound waves.", "The dispersion's lines are in the reciprocal axes of the conventional cell, and run from Γ up to the wave that doubles the primitive cell. A point with * is interpolated, which is least sure for the lowest branches, and can make a real mode imaginary.", "Wavevectors q are in the reciprocal axes of the conventional cell."], "structure": {"cell": {"a": 4.137, "c": 9.916}, "sites": [["Y", "2a", 0, 0, 0], ["Pd", "4d", 0, 0.5, 0.25], ["Si", "4e", 0, 0, 0.3828]], "relaxed_in": "r²SCAN", "starting_structure": "a calculated one from the Materials Project"}, "values": {"has_imaginary_modes": false, "highest_frequency_cm-1": 450, "optical_frequencies_at_gamma_cm-1": [106, 134, 134, 137, 137, 159, 272, 291, 291, 302, 302, 438], "frequencies_at_zone_boundary_cm-1": {"q = (0, 0, 1)": [81, 81, 110, 110, 122, 132, 137, 142, 142, 279, 289, 289, 301, 301, 450], "q = (1/2, 1/2, 0)": [92, 109, 114, 121, 121, 125, 131, 153, 178, 264, 293, 295, 312, 313, 407], "q = (1/2, 0, 1/2)": [94, 100, 100, 107, 121, 130, 130, 139, 149, 261, 288, 294, 302, 302, 429]}, "dispersion_cm-1": {"(ζ, 0, 0)": {"ζ = 0": [0, 0, 0, 106, 134, 134, 137, 137, 159, 272, 291, 291, 302, 302, 438], "ζ = 1/4*": [55, 61, 94, 106, 126, 133, 135, 137, 150, 265, 289, 293, 300, 308, 434], "ζ = 1/2": [97, 98, 98, 101, 121, 130, 136, 140, 149, 259, 288, 295, 300, 310, 425], "ζ = 3/4*": [82, 86, 104, 118, 122, 130, 134, 138, 145, 269, 290, 295, 298, 304, 437], "ζ = 1": [81, 81, 110, 110, 122, 132, 137, 142, 142, 279, 289, 289, 301, 301, 450]}, "(ζ, ζ, 0)": {"ζ = 0": [0, 0, 0, 106, 134, 134, 137, 137, 159, 272, 291, 291, 302, 302, 438], "ζ = 1/8*": [43, 45, 69, 106, 128, 133, 135, 141, 155, 268, 291, 292, 302, 304, 437], "ζ = 1/4": [78, 81, 105, 113, 124, 134, 137, 141, 150, 261, 294, 295, 302, 309, 429], "ζ = 3/8*": [92, 102, 112, 115, 125, 129, 135, 152, 163, 261, 295, 297, 306, 313, 415], "ζ = 1/2": [92, 109, 114, 121, 121, 125, 131, 153, 178, 264, 293, 295, 312, 313, 407]}, "(0, 0, ζ)": {"ζ = 0": [0, 0, 0, 106, 134, 134, 137, 137, 159, 272, 291, 291, 302, 302, 438], "ζ = 1/4*": [26, 26, 47, 107, 129, 129, 139, 139, 156, 273, 291, 291, 302, 302, 439], "ζ = 1/2": [51, 51, 89, 111, 122, 122, 141, 141, 149, 275, 289, 289, 303, 303, 442], "ζ = 3/4*": [72, 72, 114, 114, 119, 119, 142, 142, 142, 278, 289, 289, 302, 302, 447], "ζ = 1": [81, 81, 110, 110, 122, 132, 137, 142, 142, 279, 289, 289, 301, 301, 450]}}, "density_of_states": {"bin_width_cm-1": 25, "percent_of_modes": [0, 1, 3, 9, 20, 24, 4, 0, 0, 0, 7, 15, 12, 0, 0, 0, 2, 4]}, "mean_frequency_cm-1": 197, "mean_frequency_by_element_cm-1": {"Y": 130, "Pd": 129, "Si": 299}, "debye_temperature_of_the_mean_frequency_K": 378, "widest_gap_cm-1": 92, "branch_groups": [{"branches": 9, "range_cm-1": [0, 180], "kinetic_energy_percent": {"Pd": 61, "Y": 33}}, {"branches": 1, "range_cm-1": [259, 279], "kinetic_energy_percent": {"Si": 83, "Pd": 17}}, {"branches": 4, "range_cm-1": [286, 315], "kinetic_energy_percent": {"Si": 91}}, {"branches": 1, "range_cm-1": [407, 450], "kinetic_energy_percent": {"Si": 99}}], "zero_point_energy_meV_per_atom": 36.7, "vibrational_free_energy_meV_per_atom": {"50 K": 36, "100 K": 33, "200 K": 16, "298 K": -11, "600 K": -136, "1000 K": -360}, "vibrational_entropy_J_per_K_mol_atoms": {"50 K": 2.7, "100 K": 9.8, "200 K": 22.1, "298 K": 30.8, "600 K": 47.4, "1000 K": 59.9}, "isochoric_heat_capacity_J_per_K_mol_atoms": {"50 K": 6.4, "100 K": 14.2, "200 K": 20.7, "298 K": 22.8, "600 K": 24.4, "1000 K": 24.7}, "isochoric_specific_heat_at_298_K_J_per_g_K": 0.318, "mean_on_site_force_constant_N_per_m": {"Y": 94, "Pd": 122, "Si": 158}, "rms_displacement_along_one_axis_at_298_K_Å": {"Y": 0.077, "Pd": 0.079, "Si": 0.076}, "rms_displacement_along_one_axis_at_0_K_Å": {"Y": 0.039, "Pd": 0.037, "Si": 0.048}, "rms_displacement_by_axis_at_298_K_Å": {"Y": {"c": 0.078, "perpendicular to c": 0.077}, "Pd": {"c": 0.082, "perpendicular to c": 0.077}, "Si": {"c": 0.074, "perpendicular to c": 0.077}}}, "ground_state": {"method": "r²SCAN", "program": "dft", "energy_above_hull_meV_per_atom": 0, "magnetic_order": "none"}, "notes_on_the_results": {"notes": ["The zone's boundary is listed only where a wave doubles the cell. The softest mode there has 89% of its kinetic energy on Pd and 11% on Si, and moves the atoms mostly perpendicular to c. Pd moves furthest."]}, "run_times": {"this_property": ["r²SCAN single point (5 atoms, 1,152 k-points): 13 s on 4 vCPUs (AMD EPYC).", "r²SCAN single point, 35 runs: from 12 s (5 atoms, 1,152 k-points) to 59 s (20 atoms, 288 k-points) on 16 vCPUs (AMD EPYC), summing to 22 min.", "phonopy, phonon spectrum and thermal properties from given force constants (5 atoms): 2 s on 4 vCPUs (AMD EPYC).", "phonopy, phonon density of states from given force constants (5 atoms): 2 s on 4 vCPUs (AMD EPYC).", "phonopy, phonon dispersion from given force constants (5 atoms): 1 s on 4 vCPUs (AMD EPYC).", "Together these used 5.8 vCPU-hours."]}}